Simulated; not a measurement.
{"reaction": "[Mn(H₂O)₆]²⁺ + H₃SiO₄⁻ ⇌ [Mn(H₃SiO₄)(H₂O)₅]⁺ + H₂O", "what": "Binding of H₃SiO₄⁻, to give Mn(II) with 1 × silicate, at a net charge of +1", "ligand": {"name": "silicate", "as_a_neutral_molecule": "H₄SiO₄", "SMILES_without_its_movable_protons,_and_with_its_donors_numbered": "[O-:1][Si]([O-:2])([O-:3])[O-:4]"}, "about": "An equilibrium in water at 25 °C and infinite dilution, of the sort that decides what wet etches, cleans and polishes dissolve and keep in solution. A complex here has one central atom, and is given in its lowest form found, with whatever number of bound waters that has. Ions and ligands are crossed to fill series, so many of these species would really precipitate, polymerise or react further, or form too slowly to be seen, and none of that is considered.", "series": ["Binding of H₃SiO₄⁻, to give M(II) with 1 × silicate, at a net charge of +1", "Binding of L, with a charge of −1, to give Mn(II) with 1 × L, at a net charge of +1", "Binding of H₃SiO₄⁻, to give Mn(II) with n × silicate, at a net charge of +2 − n"], "method": {"solvent": "There are two models of the water, both inside a continuum. The fuller one gives each solute 12 explicit outer waters, beyond any that are bound to its centre. The other has no outer waters. The continuum has no hydrogen bonds, and hydrates small or highly charged ions too weakly, so without outer waters a reaction that neutralises charge is often too favourable by many powers of ten.", "structures": "The learned potential OrbMol-v2, with a cheap continuum and corrections from DFT, searched the number of bound waters, the donors, the protons' places, the shape and the conformation. The lowest forms were then relaxed in B3LYP-D4 by PySCF, in C-PCM water with SMD's radii, with def2-SVP on H to F, def2-TZVP on heavier atoms (less the main groups' f functions), and diffuse functions on N, chalcogens and halogens. They were ranked by their free energy in ωB97M-V, the main method, less 8 kJ/mol for each bound water, which is our estimate of its gain from outer waters. The lowest was given outer waters, as were any close second and any likely form with one or two more bound waters, which may last only among outer ones. The lowest of those was then taken, by that method and the potential's vibrations, or by DFT's own where those were in doubt. It's used in every method. The model with no outer waters uses the form from which that cluster was begun, which needn't be its own lowest. Except under its clusters, a species is described below as it is with no outer waters.", "outer_waters": "The learned potential searched about 250 arrangements of the outer waters on that form, and B3LYP-D4 relaxed the whole of the likeliest cluster in which the solute keeps its protons and ligands. Its vibrations are from one-sided differences of DFT's forces, less the potential's estimate of their anharmonic error. A solute X has the chemical potential of X(H₂O)₁₂, less that of (H₂O)₁₂ at a twelfth of the liquid's concentration. One minimum so stands for the liquid's many arrangements. Bound waters may come off as it relaxes, which leaves more than 12 outer ones, and those further ones are subtracted at water's own chemical potential. The solute's conformation isn't searched again among the waters, so it may keep an inner hydrogen bond that they would really open. A free ligand, or an ion with only water's ligands, usually has the mean of two or three independent searches. Any CCSD(T) value with outer waters is ωB97M-V's, plus what CCSD(T) changes in the reaction without them, in which each proton is for this counted as H₃O⁺ less H₂O. There is none if a species has another form among the waters.", "free_energies": "All methods share the terms for nuclear motion: a rigid rotor with B3LYP-D4's unscaled harmonic vibrations, from differences of its forces, with Grimme's free-rotor entropy for modes under about 100 cm⁻¹. Small imaginary wavenumbers, which waters' nearly free turns often give, count as real. The terms include the spin's multiplicity and the symmetry number, which for a complex and its clusters is that of its donors on the nearest ideal polyhedron, halved if it's chiral and its ligand isn't. A linear complex has the whole molecule's, if that is larger. Other forms, conformers and orbital degeneracy aren't counted. Solutes are at 1 mol/L, and water is the pure liquid.", "energies": "Final energies are single points by PySCF, in the def2-TZVPD basis with density fitting, in SMD's continuum of water at 25 °C, with SMD18's radii for Br and I and at least 2 Å for each metal. Elements past Kr have def2's scalar-relativistic core potentials, and there is no other relativity, no spin–orbit coupling and no counterpoise correction. The second continuum is C-PCM, with 1.2 times the van der Waals radii (1.32 Å for H, and at least 2.4 Å for metals) and no surface tensions. The values in a vacuum are on the same structures. There most ions with two or more negative charges don't bind their last electrons, which only the basis holds in. Open shells are unrestricted. Several fillings of the centre's open shell were tried where its levels lie close.", "water": "With outer waters, a water molecule's chemical potential is the step from (H₂O)₁₂ to (H₂O)₁₃, by the means of about 16 searches of each. Without them, it's that of one molecule in the continuum, at 55.34 mol/L.", "properties": "Charges, spins and Wiberg's bond orders are of ωB97M-V's orbitals in SMD, in intrinsic atomic orbitals that are built on the free atoms' Hartree–Fock orbitals. The frontier levels are that calculation's too, where the lowest empty one is often a diffuse state, and the dipole is about the centre of mass.", "tests": "Of 464 species that were searched again with twice the starts, 13 came out over 14 kJ/mol lower with outer waters, which is 2.5 powers of ten in a constant, and 13 as much higher. The largest fall was 25 kJ/mol. Of 925 searches of outer waters on ions that had several, 1 ended over 25 kJ/mol above their middle one, or the lower of two. Such a stray is left out, but wouldn't be noticed in a complex with a ligand, which nearly always has only one. In 189 reactions with no outer waters, ωB97M-V/def2-QZVPPD was 2.9 kJ/mol from the main method on average (4.2% of their free energies' mean size). In 189 reactions with no outer waters, ωB97M-V by Psi4 was 0.9 kJ/mol from the main method on average (1.3% of their free energies' mean size).", "runs": "The runs below include those on rival forms, whose warnings needn't apply to the forms that are used."}, "results": [{"model": "with 12 outer waters", "equation": "[Mn(H₂O)₆]²⁺ + H₃SiO₄⁻ ⇌ [Mn(H₃SiO₄)(H₂O)₅]⁺ + H₂O", "known_error": "Against 553 binding constants that were measured, or follow from measured constants, ωB97M-V's values with 12 outer waters were 2.5 powers of ten off on average (50% of their mean size), with a mean error of +1.8. The other methods' average misses were: PBE0-D3(BJ) 3.3, r²SCAN-D4 2.9, CCSD(T) 2.5 (on 131). Between like-charged cases that differ only in the ion or the ligand, the 2741 changes were off by 67% of their measured mean size, and 92% of the 1754 of a power of ten or more had the right sign. Within one oxidation state, the 2708 changes were off by 67% of their measured mean size, and 92% of the 1736 of a power of ten or more had the right sign. The check of ωB97M-V, whose marks were 2 powers of ten, 50% and 85%, was missed. For the 270 with a ligand that we class, like this one, as binding by one donor, the mean error was +0.3, with a standard deviation of 1.9. For the 137 with this case's charges, the mean error was +1.3, with a standard deviation of 2.0. For the 22 with this ion, the mean error was +1.9, with a standard deviation of 3.3. For the 5 with this ligand, the mean error was −0.6, with a standard deviation of 1.7.", "scatter": "Independent searches of one solute's outer waters scatter by about 6 kJ/mol, which here is a standard deviation of about 1.4 in the value.", "log₁₀ K of binding": {"ωB97M-V": 2.1, "PBE0-D3(BJ)": 1.7, "r²SCAN-D4": 1.6}, "agreement": "The 3 methods agree in sign, and span 0.5, or 24% of ωB97M-V's value. They share the structures and the model of the water, whose errors aren't in that spread."}, {"model": "with no outer waters", "equation": "[Mn(H₂O)₆]²⁺ + H₃SiO₄⁻ ⇌ [Mn(H₃SiO₄)(H₂O)₅]⁺ + H₂O", "known_error": "Against 553 binding constants that were measured, or follow from measured constants, ωB97M-V's values with no outer waters were 9.3 powers of ten off on average (185% of their mean size), with a mean error of +9.3. The other methods' average misses were: PBE0-D3(BJ) 10.0, r²SCAN-D4 10.1, LC-ωPBE-D3(BJ) 10.4, CCSD(T) 9.1 (on 188). Between like-charged cases that differ only in the ion or the ligand, the 2741 changes were off by 121% of their measured mean size, and 93% of the 1754 of a power of ten or more had the right sign. Within one oxidation state, the 2708 changes were off by 120% of their measured mean size, and 93% of the 1736 of a power of ten or more had the right sign. The check of ωB97M-V, whose marks were 2 powers of ten, 50% and 85%, was missed. For the 270 with a ligand that we class, like this one, as binding by one donor, the mean error was +6.9, with a standard deviation of 5.1. For the 137 with this case's charges, the mean error was +7.7, with a standard deviation of 4.2. For the 22 with this ion, the mean error was +7.7, with a standard deviation of 5.3. For the 5 with this ligand, the mean error was +8.7, with a standard deviation of 4.0.", "log₁₀ K of binding": {"ωB97M-V": 9.2, "PBE0-D3(BJ)": 9.8, "r²SCAN-D4": 10.2, "LC-ωPBE-D3(BJ)": 9.5}, "agreement": "The 4 methods agree in sign, and span 1.0, or 11% of ωB97M-V's value. They share the structures and the model of the water, whose errors aren't in that spread.", "in_another_continuum": {"ωB97M-V in C-PCM": 15.6}}], "free_energy's_parts_kJ_per_mol": {"ωB97M-V energy in a vacuum": -922.3, "ωB97M-V SMD solvation": 840.5, "B3LYP-D4 nuclear motion, with spin and symmetry": 29.5, "total with no outer waters": -52.4, "ωB97M-V change to the model with outer waters": 40.5, "total with 12 outer waters": -12.0}, "species": [{"species": "[Mn(H₂O)₆]²⁺", "spin": "sextet", "spins_tried": ["sextet"], "ωB97M-V_⟨S²⟩": 8.752, "coordination_number": 6, "shape": "octahedral", "bonds_to_the_centre": [{"donor": "H₂O", "B3LYP-D4_lengths_Å": [2.21, 2.212, 2.213, 2.213, 2.215, 2.215], "ωB97M-V_bond_orders": [0.15, 0.15, 0.15, 0.15, 0.15, 0.15]}], "ωB97M-V_charges_e": {"Mn": 1.48, "H₂O, on average": 0.09}, "ωB97M-V_spin_on_the_centre": 4.81, "most_positive_proton": {"on": "O", "ωB97M-V_charge_e": 0.435, "B3LYP-D4_bond_length_Å": 0.971}, "ωB97M-V_levels_eV": {"highest filled": -10.016, "lowest empty": 0.285}, "ωB97M-V_dipole_D": 3.4, "ωB97M-V_SMD_solvation_energy_kJ_per_mol": -900.8, "B3LYP-D4_zero_point_energy_kJ_per_mol": 376.2, "symmetry_number": 24, "searched": {"relaxations by the learned potential": 264, "constitutions ranked by DFT": 10, "forms that DFT began to relax": 6}, "other_forms": [{"form": "[Mn(H₂O)₇]²⁺", "spin": "sextet", "shape": "capped trigonal prismatic", "donors": {"H₂O": 7}, "free_energy_above_it_with_no_outer_waters_kJ_per_mol": {"ωB97M-V": 15.7, "PBE0-D3(BJ)": 20.6, "r²SCAN-D4": 13.2, "LC-ωPBE-D3(BJ)": 22.6}}, {"form": "[Mn(H₂O)₅]²⁺", "spin": "sextet", "shape": "trigonal bipyramidal", "donors": {"H₂O": 5}, "free_energy_above_it_with_no_outer_waters_kJ_per_mol": {"ωB97M-V": 18.7, "PBE0-D3(BJ)": 15.2, "r²SCAN-D4": 19.7, "LC-ωPBE-D3(BJ)": 13.6}}], "forms_compared_with_outer_waters": {"about": "Each is from its own search, and as DFT left it. Their free energies are by ωB97M-V and the learned potential's vibrations, and are unsure by about 10 kJ/mol. ", "forms": [{"form": "[Mn(H₂O)₆]²⁺", "spin": "sextet", "shape": "octahedral", "donors": {"H₂O": 6}, "free_energy_kJ_per_mol": 0}, {"form": "[Mn(H₂O)₇]²⁺", "spin": "sextet", "shape": "capped trigonal prismatic", "donors": {"H₂O": 7}, "free_energy_kJ_per_mol": 14}]}, "its_clusters_with_outer_waters": [{"hydrogen_bonds_given_to_the_outer_waters": 12, "hydrogen_bonds_taken_from_them": 3, "ωB97M-V_charge_on_them_e": 0.6, "B3LYP-D4_bonds_to_the_centre_Å": {"H₂O": [2.188, 2.193, 2.224, 2.242, 2.256, 2.274]}, "ωB97M-V_chemical_potential_less_that_with_no_outer_waters_kJ_per_mol": -12.7}, {"hydrogen_bonds_given_to_the_outer_waters": 12, "hydrogen_bonds_taken_from_them": 4, "ωB97M-V_charge_on_them_e": 0.56, "B3LYP-D4_bonds_to_the_centre_Å": {"H₂O": [2.191, 2.219, 2.229, 2.239, 2.254, 2.256]}, "ωB97M-V_chemical_potential_less_that_with_no_outer_waters_kJ_per_mol": -19.8}]}, {"species": "H₃SiO₄⁻", "spin": "singlet", "the_ligands'_movable_protons_are_on": {"O": 3}, "most_positive_proton": {"on": "O", "ωB97M-V_charge_e": 0.409, "B3LYP-D4_bond_length_Å": 0.968}, "ωB97M-V_most_negative_donor's_charge_e": -1.24, "ωB97M-V_levels_eV": {"highest filled": -9.673, "lowest empty": 0.75}, "ωB97M-V_dipole_D": 2.56, "ωB97M-V_SMD_solvation_energy_kJ_per_mol": -328.1, "B3LYP-D4_zero_point_energy_kJ_per_mol": 118.1, "symmetry_number": 3, "searched": {"relaxations by the learned potential": 176, "constitutions ranked by DFT": 1, "forms that DFT began to relax": 5}, "its_clusters_with_outer_waters": [{"hydrogen_bonds_given_to_the_outer_waters": 3, "hydrogen_bonds_taken_from_them": 6, "ωB97M-V_charge_on_them_e": -0.26, "ωB97M-V_chemical_potential_less_that_with_no_outer_waters_kJ_per_mol": -28.3}, {"hydrogen_bonds_given_to_the_outer_waters": 3, "hydrogen_bonds_taken_from_them": 6, "ωB97M-V_charge_on_them_e": -0.26, "ωB97M-V_chemical_potential_less_that_with_no_outer_waters_kJ_per_mol": -24.0}, {"hydrogen_bonds_given_to_the_outer_waters": 3, "hydrogen_bonds_taken_from_them": 6, "ωB97M-V_charge_on_them_e": -0.25, "ωB97M-V_chemical_potential_less_that_with_no_outer_waters_kJ_per_mol": -29.5}]}, {"species": "[Mn(H₃SiO₄)(H₂O)₅]⁺", "spin": "sextet", "spins_tried": ["sextet"], "ωB97M-V_⟨S²⟩": 8.752, "coordination_number": 6, "shape": "octahedral", "opposite_each_other": ["H₂O and H₂O", "H₂O and H₂O", "H₂O and O of H₃SiO₄"], "bonds_to_the_centre": [{"donor": "O of H₃SiO₄", "B3LYP-D4_lengths_Å": [2.051], "ωB97M-V_bond_orders": [0.26]}, {"donor": "H₂O", "B3LYP-D4_lengths_Å": [2.245, 2.245, 2.247, 2.268, 2.272], "ωB97M-V_bond_orders": [0.14, 0.14, 0.14, 0.14, 0.14]}], "ωB97M-V_charges_e": {"Mn": 1.45, "H₃SiO₄": -0.74, "H₂O, on average": 0.06}, "ωB97M-V_spin_on_the_centre": 4.79, "the_ligands'_movable_protons_are_on": {"O": 3}, "most_positive_proton": {"on": "O", "ωB97M-V_charge_e": 0.431, "B3LYP-D4_bond_length_Å": 0.971}, "ωB97M-V_levels_eV": {"highest filled": -9.048, "lowest empty": 0.375}, "ωB97M-V_dipole_D": 13.0, "ωB97M-V_SMD_solvation_energy_kJ_per_mol": -357.7, "B3LYP-D4_zero_point_energy_kJ_per_mol": 442.2, "symmetry_number": 4, "searched": {"relaxations by the learned potential": 660, "constitutions ranked by DFT": 52, "forms that DFT began to relax": 10}, "other_forms": [{"form": "[Mn(H₃SiO₄)(H₂O)₄]⁺", "spin": "sextet", "shape": "trigonal bipyramidal", "donors": {"O of H₃SiO₄": 1, "H₂O": 4}, "the_ligands'_movable_protons_are_on": {"O": 3}, "free_energy_above_it_with_no_outer_waters_kJ_per_mol": {"ωB97M-V": 5.8, "PBE0-D3(BJ)": 2.2, "r²SCAN-D4": 7.0, "LC-ωPBE-D3(BJ)": -0.1}}, {"form": "[Mn(H₃SiO₄)(H₂O)₆]⁺", "spin": "sextet", "shape": "pentagonal bipyramidal", "donors": {"O of H₃SiO₄": 1, "H₂O": 6}, "the_ligands'_movable_protons_are_on": {"O": 3}, "free_energy_above_it_with_no_outer_waters_kJ_per_mol": {"ωB97M-V": 25.3, "PBE0-D3(BJ)": 29.5, "r²SCAN-D4": 24.6, "LC-ωPBE-D3(BJ)": 31.1}}], "B3LYP-D4_harmonic_wavenumbers_cm⁻¹": "40 51 58 64 73 81 87 98 102 105 118 130 156 167 176 194 208 209 246 255 268 270 280 295 314 319 328 331 343 347 363 384 391 445 466 473 474 487 496 739 756 782 798 824 848 871 904 1055 1574 1577 1577 1588 1598 3467 3472 3754 3756 3757 3804 3807 3809 3809 3812 3831 3831 3834", "B3LYP-D4_atoms_Å": "Mn 0.000 0.000 0.000; O -1.361 -0.293 -1.506; Si -2.586 0.636 -1.868; O -1.984 2.144 -2.248; O -3.584 0.129 -3.078; O -3.573 0.759 -0.536; O 0.036 -2.169 0.586; O -1.675 0.490 1.455; O 0.239 2.173 -0.604; O 1.305 0.418 1.778; O 1.872 -0.385 -1.178; H -2.490 0.654 0.928; H -0.508 2.400 -1.205; H 2.486 0.363 -1.261; H 0.035 -2.360 1.537; H 2.190 0.019 1.761; H -3.221 0.078 -3.975; H -4.338 1.352 -0.555; H -2.599 2.860 -2.466; H -1.551 1.282 2.001; H -0.687 -2.703 0.218; H 2.421 -1.137 -0.903; H 0.204 2.820 0.117; H 0.933 0.174 2.642", "its_clusters_with_outer_waters": [{"hydrogen_bonds_given_to_the_outer_waters": 11, "hydrogen_bonds_taken_from_them": 7, "ωB97M-V_charge_on_them_e": 0.3, "B3LYP-D4_bonds_to_the_centre_Å": {"O of H₃SiO₄": [2.063], "H₂O": [2.254, 2.26, 2.272, 2.281, 2.283]}, "ωB97M-V_chemical_potential_less_that_with_no_outer_waters_kJ_per_mol": -12.1}], "the_first_cluster's_B3LYP-D4_atoms_Å": "Mn 0.000 0.000 0.000; O -1.455 0.118 -1.458; Si -2.568 1.245 -1.630; O -1.908 2.765 -1.778; O -3.526 1.018 -2.944; O -3.452 1.307 -0.234; O -0.056 -2.276 0.163; O -1.628 0.317 1.535; O 0.372 2.244 -0.170; O 1.549 -0.080 1.636; O 1.638 -0.414 -1.520; H -2.392 0.740 1.072; H -0.421 2.710 -0.507; H 1.996 0.430 -1.886; H -0.561 -2.474 0.993; H 2.210 -0.744 1.340; H -3.671 0.082 -3.235; H -4.102 2.044 -0.089; H -1.320 2.903 -2.571; H -1.412 0.867 2.326; H -0.615 -2.585 -0.585; H 2.369 -0.893 -1.081; H 0.644 2.640 0.689; H 1.198 -0.427 2.498; O -5.150 3.385 0.082; H -5.294 3.620 1.011; H -4.548 4.086 -0.275; O -0.711 1.622 3.749; H 0.035 2.148 3.375; H -1.201 2.211 4.343; O 1.402 2.596 2.315; H 2.159 3.136 2.586; H 1.751 1.693 2.136; O 0.438 -0.857 3.997; H -0.007 0.013 4.133; H 1.013 -0.987 4.766; O -1.472 -2.295 2.494; H -1.776 -1.417 2.173; H -0.788 -2.040 3.147; O -3.307 5.017 -1.114; H -2.740 4.247 -1.364; H -2.768 5.544 -0.505; O -0.204 2.954 -3.844; H 0.656 2.730 -3.416; H -0.081 3.837 -4.223; O 0.810 -2.130 -3.573; H 1.418 -2.885 -3.558; H 1.144 -1.523 -2.873; O 2.743 -2.190 0.309; H 1.829 -2.544 0.263; H 3.323 -2.940 0.506; O -3.831 -1.605 -3.680; H -3.044 -2.016 -3.244; H -3.691 -1.734 -4.630; O 1.996 2.155 -2.350; H 1.536 2.358 -1.499; H 2.818 2.668 -2.343; O -1.619 -2.394 -2.215; H -0.823 -2.457 -2.789; H -1.616 -1.428 -1.940"}], "run_times": ["a search by a learned potential (OrbMol-v2, with a cheap continuum), with single points by B3LYP-D4 in C-PCM water in PySCF, 3 runs (3 to 22 atoms): 18 to 195 s each on 8 vCPUs (AMD EPYC).", "relaxation of the likeliest forms by B3LYP-D4 in C-PCM water, in PySCF, 3 runs (19 to 22 atoms): 229 to 803 s each on 8 vCPUs (AMD EPYC).", "a search by a learned potential (OrbMol-v2, with a cheap continuum), with single points and forces by B3LYP-D4 in C-PCM water in PySCF (22 atoms): 303 s on 8 vCPUs (AMD EPYC).", "relaxation of the likeliest forms by B3LYP-D4 in C-PCM water, in PySCF, 2 runs (3 to 8 atoms): 17 to 177 s each on 4 vCPUs (AMD EPYC).", "vibrations by B3LYP-D4 in C-PCM water, in PySCF, 2 runs (3 to 8 atoms): 5 to 91 s each on 4 vCPUs (AMD EPYC).", "def2-TZVPD single points in PySCF, in four functionals in SMD water, and in ωB97M-V also in C-PCM and a vacuum, 11 runs (3 to 24 atoms): 11 to 1,430 s each on 4 vCPUs (AMD EPYC, Intel Xeon).", "vibrations by B3LYP-D4 in C-PCM water, in PySCF, 5 runs (16 to 24 atoms): 174 to 874 s each on 16 vCPUs (AMD EPYC).", "a search of outer waters by a learned potential (OrbMol-v2, with a cheap continuum), 8 runs (44 to 60 atoms): 606 to 1,579 s each on 32 vCPUs (AMD EPYC, Intel Xeon).", "relaxation with outer waters by B3LYP-D4 in C-PCM water, in PySCF, 7 runs (44 to 58 atoms): 348 to 1,452 s each on 16 vCPUs (AMD EPYC, Intel Xeon).", "def2-TZVPD single points in PySCF, in three functionals in SMD water, 5 runs (44 to 55 atoms): 546 to 1,376 s each on 16 vCPUs (AMD EPYC, Intel Xeon).", "def2-TZVPD single points in PySCF, in three functionals in SMD water, 3 runs (58 to 60 atoms): 956 to 1,481 s each on 32 vCPUs (AMD EPYC, Intel Xeon).", "vibrations with outer waters by B3LYP-D4 in C-PCM water, in PySCF, 14 runs (44 to 60 atoms): 1,371 to 2,392 s each on 32 vCPUs (AMD EPYC, Intel Xeon).", "a search by a learned potential (OrbMol-v2, with a cheap continuum), with single points by B3LYP-D4 in C-PCM water in PySCF (27 atoms): 387 s on 16 vCPUs (AMD EPYC).", "relaxation of the likeliest forms by B3LYP-D4 in C-PCM water, in PySCF (27 atoms): 1,207 s on 16 vCPUs (AMD EPYC).", "a search by a learned potential (OrbMol-v2, with a cheap continuum), with single points and forces by B3LYP-D4 in C-PCM water in PySCF, 2 runs (27 atoms): 358 to 548 s each on 16 vCPUs (AMD EPYC).", "def2-TZVPD single points in PySCF, in four functionals in SMD water, and in ωB97M-V also in C-PCM and a vacuum (27 atoms): 927 s on 8 vCPUs (AMD EPYC).", "vibrations by B3LYP-D4 in C-PCM water, in PySCF (27 atoms): 733 s on 32 vCPUs (AMD EPYC).", "relaxation with outer waters by B3LYP-D4 in C-PCM water, in PySCF (60 atoms): 1,102 s on 32 vCPUs (AMD EPYC)."]}